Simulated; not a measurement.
{"formula": "Cr(OH)3", "space_group": "R-3", "property": "orbital make-up of the electronic states", "method": {"name": "r²SCAN+U (U = 1 eV on Cr), with Löwdin's projections of the states", "program": "our DFT code", "known_error": "In our tests on eleven compounds of Cr to Ni, VASP's U, which acts on other orbitals than our DFT code's, gave the d states 1 to 9 points more of the valence edge, in one made the lowest empty state another band's, and moved the d states' centre up by up to 0.4 eV and the anion's p down by up to 0.6 in the five where those were compared, while another choice of orbitals often changes a share by 10 to 60% of itself."}, "notes": ["Our DFT code projects the states on free atoms' orbitals, made orthogonal by Löwdin's method, and our own script averages over energy, so counts and shares are approximate.", "A shell's centre is the mean energy of the middle 80% of its filled states, over all its element's atoms, and its marks are the means around their 10% and 90% points. Its count includes its share of the bonds, so a formally empty shell has one too.", "What a shell has below the lowest energy that is counted, as in the 2s bands of N, O and F, is left out, so its count can be short.", "Energies are from the valence-band top, and states are counted down to −12 eV. A shell may have gaps between its marks, so its centre is a mean and needn't be a level. Weight in a distant band can pull a mark far out, and the centre too.", "The U lowers the filled states of the shell that it acts on and raises the empty ones, so these figures depend on its size.", "The shares of the highest filled and the lowest empty state are means over any states that are degenerate with them. Those within 0.3 eV can differ, since a flatter band nearby can outweigh that state.", "The rest of the states lies in shells that aren't named, such as most elements' outer s, or in no orbital, as between the atoms. Most metals' empty p shells aren't projected on, so their neighbours' counts and shares take in part of that weight.", "The remaining notes are on the crystal's structure and ground state.", "In our tests on oxides, the gap in r²SCAN with a U missed measured ones by 0.5 eV on average, and was about as often too wide as too narrow.", "r²SCAN+U can choose the wrong magnetic order, or give one to a crystal that really has none."], "values": {"filled_shells": {"Cr 3d": {"electrons_per_atom": 4.0, "centre_eV": -2.15, "lower_mark_eV": -5.5, "upper_mark_eV": -0.3}, "O 2p": {"electrons_per_atom": 5.0, "centre_eV": -4.02, "lower_mark_eV": -6.9, "upper_mark_eV": -1.6}, "H 1s": {"electrons_per_atom": 0.3, "centre_eV": -6.52, "lower_mark_eV": -7.6, "upper_mark_eV": -3.8}}, "shares_within_0.3_eV_of_the_valence_band_top_percent": {"Cr 3d": 59, "O 2p": 36, "H 1s": 2, "the rest": 3}, "shares_within_0.3_eV_of_the_conduction_band_bottom_percent": {"Cr 3d": 77, "O 2p": 11, "the rest": 12}, "shares_of_the_highest_filled_state_percent": {"Cr 3d": 57, "O 2p": 37, "H 1s": 2, "the rest": 4}, "shares_of_the_lowest_empty_state_percent": {"Cr 3d": 80, "O 2p": 6, "the rest": 14}, "other_spins_edge_below_the_valence_band_top_eV": 1.44, "other_spins_edge_above_the_conduction_band_bottom_eV": 0.96, "top_and_bottom_have_opposite_spins": false}, "structure": {"cell": {"a": 10.528, "c": 6.49}, "sites": [["Cr", "3a", 0, 0, 0], ["Cr", "9e", 0.5, 0, 0], ["O", "18f", 0.013, 0.1654, 0.1684], ["O", "18f", 0.0438, 0.2646, 0.5898], ["H", "18f", 0.0287, 0.7894, 0.9226], ["H", "18f", 0.0862, 0.215, 0.6711]], "relaxed_in": "r²SCAN+U (U = 1 eV on Cr)", "starting_structure": "a guess, made by putting other elements into another crystal's structure, and relaxing or resizing it with learned potentials"}, "ground_state": {"method": "r²SCAN+U", "program": "our DFT code", "energy_above_hull_meV_per_atom": 0, "magnetic_order": "ferromagnetic"}, "run_times": {"this_property": ["Our DFT code, r²SCAN+U single point with density of states (28 atoms, 5×5×5 k-mesh, 11×11×11 k-mesh for the density of states, spin-polarised): 1.7 min on 16 vCPUs (Intel Xeon)."]}}